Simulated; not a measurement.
{"formula": "NaH2AsO4·H2O", "space_group": "P2_1/m", "property": "refractive index and optical absorption", "method": {"name": "r²SCAN+rVV10 by independent particles, moved to HSE06's gap, without excitons, local fields, phonons or spin–orbit coupling", "program": "dft", "known_error": "In our tests on 54 crystals with direct gaps over 1.2 eV, it missed the refractive index measured below the gap by 3% on average, while Abbe numbers were about a quarter too high, and absorption near the edge was often only half the measured."}, "notes": ["Local fields would lower the index and the absorption most for light polarised perpendicular to its layers. In our tests on four layered semiconductors, that index less the one within the layers was 0.2 to 0.6 too high, so a large birefringence may be half the real one, and a small one many times too small or of the wrong sign.", "The onsets share the error of HSE06's gap. In our tests on 19 crystals other than halides to which it gave over 6 eV, HSE06 missed the measured gap, mostly an edge of absorption, by 0.65 eV on average, and was usually too narrow.", "The remaining notes are on the crystal's structure and ground state.", "The gap in r²SCAN+rVV10 is typically 20 to 30% too narrow, by our tests."], "structure": {"cell": {"a": 5.353, "b": 7.06, "c": 5.844, "beta": 92.54}, "sites": [["Na", "2a", 0, 0, 0], ["H", "2e", 0.3256, 0.25, 0.7946], ["H", "2e", 0.4542, 0.25, 0.0387], ["H", "4f", 0.2526, 0.059, 0.415], ["As", "2e", 0.6882, 0.25, 0.4775], ["O", "2e", 0.2905, 0.25, 0.9581], ["O", "2e", 0.3746, 0.25, 0.5013], ["O", "2e", 0.7728, 0.25, 0.2097], ["O", "4f", 0.1926, 0.5682, 0.3542]], "relaxed_in": "r²SCAN+rVV10", "starting_structure": "a measured one, of the deuterated compound, from the Crystallography Open Database"}, "values": {"refractive_index_at_long_wavelengths": 1.57, "electronic_permittivity": 2.45, "refractive_index_at_589_nm": 1.58, "refractive_index_at_589_nm_by_polarisation": {"along b": 1.56, "at 9° from a": 1.57, "nearly perpendicular to the ab plane": 1.6}, "birefringence_at_long_wavelengths": 0.038, "birefringence_at_589_nm": 0.04, "abbe_number": 62, "onset_of_direct_absorption_at_1_per_μm_eV": 6.43, "onset_above_band_gap_eV": 0.31, "onset_of_direct_absorption_at_10_per_μm_eV": 7.15, "direct_absorption_at_589_nm_per_μm": 0, "efficiency_of_an_ideal_solar_cell_0.5_μm_thick_by_direct_absorption_percent": 0.0}, "measured": ["Measured on NaH2AsO4(H2O)1 (orthorhombic): refractive index 1.5535 (at 589 nm).", "Measured on NaH2AsO4(H2O) (phase not stated): refractive index 1.538.", "Measured on NaH2AsO4(H2O) (phase not stated): refractive index 1.5535 (single listed value).", "Measured on NaH2AsO4(H2O) (phase not stated): refractive index 1.5535 (at 589 nm, anisotropic crystal)."], "ground_state": {"method": "r²SCAN+rVV10", "program": "dft", "energy_above_hull_meV_per_atom": 0, "magnetic_order": "none"}, "notes_on_the_results": {"notes": ["Every transition is moved up by 1.32 eV, which makes the least direct gap 6.17 eV, as in HSE06. The band gap in HSE06 is 6.12 eV, and without phonons nothing is absorbed between the two.", "The transition across r²SCAN+rVV10's least direct gap, at Γ, is weak: its Kane energy 2|p|²/m is 0.47 eV, as a mean over polarisations. The first transition at that point whose mean Kane energy is 1 eV or more lies 0.60 eV higher.", "Some polarisation reaches 1 per μm at 6.20 eV, and at 6.87 eV all of them do, a spread of 0.66 eV. The first polarisation lies at 4° from a and the last at 7° from c, 77° apart.", "Up to 13 eV, the mean ε₂, smoothed, has peaks of 1.6 at 8.3 eV, 2.7 at 10.6 eV and 2.0 at 12.1 eV.", "The remaining notes are on the crystal's structure and ground state.", "Its volume ends 6% smaller than in the measured structure from which it began. The calculation leaves out thermal and zero-point expansion."]}, "run_times": {"this_property": ["HSE06 single point with band energies (22 atoms, 36 k-points, bands at 7 k-points): 26 s on 16 vCPUs (AMD EPYC).", "r²SCAN+rVV10 single point with independent-particle optics (22 atoms, 72 k-points, 54 empty bands): 3.1 min on 4 vCPUs (AMD EPYC).", "r²SCAN+rVV10 single point with independent-particle optics (22 atoms, 72 k-points, 1 k-point for the optics, 37 empty bands): 9 s on 16 vCPUs (AMD EPYC).", "Together these used 22 vCPU-minutes."]}}